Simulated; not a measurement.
{"formula": "AgNpO4", "space_group": "P2_1/c", "property": "effective masses", "method": {"name": "r²SCAN without spin–orbit coupling or phonons, as the bare bands' conductivity masses, averaged over each edge's carriers at 300 K", "program": "The DFT code and BoltzTraP2 26.3.1"}, "notes": ["A carrier's mass is the harmonic mean over directions.", "The distance to the next band is the least at one k-point, among the states within 0.1 eV of the edge.", "Values are capped at 50 mₑ. A heavier mass is only rough, and the interpolation's noise can make it far too light.", "In reality an actinide's 5f bands are much changed by spin–orbit coupling and by correlation, which are left out, so the figures for any edge that is made of them are only a rough guide.", "Coordinates of k are in the reciprocal axes of the conventional cell.", "The remaining notes are on the crystal's structure and ground state.", "Where empty 5f levels set the gap, that in r²SCAN can be far narrower than a hybrid functional's, and we haven't tested it against measurement.", "With spin–orbit coupling a gap in r²SCAN is usually too narrow, so it needn't be nearer the real one than the gap without."], "caution": "Some of these results are doubtful; see the notes after them.", "values": {"electron_mass_mₑ": "over 50", "electron_masses_by_direction_mₑ": {"at 7° from [101]": "over 50", "along b": "over 50", "at 9° from [10−1]": "over 50"}, "electron_density_of_states_mass_mₑ": "over 50", "conduction_bottom_at": "zone-boundary point k = (0.5, 0.5, −0.5)", "distance_to_the_next_conduction_band_eV": 0.0, "hole_mass_mₑ": 3.0, "hole_masses_by_direction_mₑ": {"at 8° from the normal to the bc plane": 1.5, "along b": 5.7, "at 8° from c": 6.4}, "hole_density_of_states_mass_mₑ": 6.6, "effective_density_of_valence_states_at_300_K_per_cm3": 4.2e+20, "valence_top_at": "near k = (0.31, 0, −0.58)", "distance_to_the_next_valence_band_eV": 0.13}, "structure": {"cell": {"a": 5.855, "b": 5.349, "c": 6.024, "beta": 108.16}, "sites": [["Ag", "2a", 0, 0, 0], ["Np", "2d", 0.5, 0, 0.5], ["O", "4e", 0.209, 0.1603, 0.4342], ["O", "4e", 0.3695, 0.6977, 0.7081]], "relaxed_in": "r²SCAN", "starting_structure": "a calculated one from the Alexandria database"}, "ground_state": {"method": "r²SCAN", "program": "dft", "energy_above_hull_meV_per_atom": 29, "magnetic_order": "none"}, "notes_on_the_results": {"notes": ["Electrons, whose edge lies at the zone-boundary point k = (0.5, 0.5, −0.5): 190 mₑ at 7° from [101], 300 along b and 1300 at 9° from [10−1], with a harmonic mean of 320. Their density-of-states mass, with all bands and valleys, is 59 mₑ. Two bands meet at the edge, to within 5 meV.", "The gap of these bands, 0.52 eV, is well under HSE06's with spin–orbit coupling, 1.59, so their edges may be other states than the real ones, or have other shapes."], "on_the_method": {"known_error": "We have no test on bands as narrow as its electrons' and holes', whose masses depend strongly on the functional, and whose real carriers often hop as small polarons."}}, "run_times": {"this_property": ["r²SCAN single point with band energies, 5 runs (12 atoms, 120 k-points): from 12 s (bands at 90 k-points) to 20 s (bands at 320 k-points) on 16 vCPUs (AMD EPYC), summing to 83 s.", "r²SCAN single point with band energies (12 atoms, 120 k-points, bands at 1 k-point): 25 s on 4 vCPUs (AMD EPYC).", "BoltzTraP2, band interpolation and Boltzmann transport (12 atoms, 6 bands, 605 irreducible k-points): 9 s on 4 vCPUs (Intel Xeon).", "Together these used 24 vCPU-minutes."]}}